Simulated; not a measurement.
{"formula": "PdCuAu2", "space_group": "Fm-3m", "property": "relaxed structure and formation energy", "method": {"name": "r²SCAN", "program": "dft", "known_error": "On alloys and other crystals with few anions or none in our tests, it missed measured formation enthalpies by 0.05 eV per atom and volumes by 1.5% on average. Its competing phases and elements may have used any of our builds. Put on one zero, their energies agreed within 0.13 meV per atom in nine of ten, but about one magnetic run in fifty ended in another state."}, "notes": ["A learned potential took the relaxation's first steps, and DFT finished it. No distortion of lower symmetry was looked for, except any that an order of spins or orbitals brings, so the crystal may be unstable against one.", "The values with spin–orbit coupling rest on a further run, with no atom moved. All the others leave it out.", "The hull is built from a list of measured and predicted phases of these elements, in the same method. Most of those were relaxed by a learned potential and then loosely by DFT, which in a few left the potential's cell as it was.", "In our tests the cohesive energies of 22 transition metals missed by 0.4 eV per atom on average, and a compound carries its elements' errors in proportion.", "The states at the Fermi level are averaged over about 0.1 eV.", "The formation energy is relative to fcc Pd (ferromagnetic in r²SCAN, unlike the real metal; the moments lower that metal by about 10 meV per Pd atom), fcc Cu and fcc Au."], "structure": {"cell": {"a": 6.286}, "sites": [["Pd", "4a", 0, 0, 0], ["Cu", "4b", 0.5, 0.5, 0.5], ["Au", "8c", 0.25, 0.25, 0.25]], "relaxed_in": "r²SCAN", "before_relaxation": {"source": "a calculated one from the Alexandria database", "space_group": "Fm-3m", "cell": {"a": 6.362}, "sites": [["Pd", "4a", 0, 0, 0], ["Cu", "4b", 0.5, 0.5, 0.5], ["Au", "8c", 0.25, 0.25, 0.25]]}}, "values": {"formation_energy_eV_per_atom": -0.07, "energy_above_hull_meV_per_atom": 47, "cohesive_energy_eV_per_atom": 3.78, "band_gap_eV": 0.0, "states_at_fermi_level_per_eV_per_atom": 0.29, "unenhanced_sommerfeld_coefficient_mJ_per_K2_per_mol_of_atoms": 0.68, "density_g_per_cm3": 15.08, "volume_Å3_per_atom": 15.53, "magnetic_order": "none", "formation_energy_with_spin_orbit_eV_per_atom": -0.076, "band_gap_with_spin_orbit_eV": 0.0, "states_at_fermi_level_with_spin_orbit_per_eV_per_atom": 0.3, "dimensions_of_bonding": 3, "is_polar": false, "nearest_neighbours_Å": {"Cu–Au": 2.72, "Pd–Au": 2.72}, "neighbours": {"Pd": "8 Au at 2.72 Å and 6 Cu at 3.14 Å", "Cu": "8 Au at 2.72 Å and 6 Pd at 3.14 Å", "Au": "4 Pd at 2.72 Å, 4 Cu at 2.72 Å and 6 Au at 3.14 Å"}, "lowest_mixture_of_other_formulas": [{"formula": "PdCu2Au", "space_group": "I4/mmm", "share_of_atoms": 0.5, "formation_energy_eV_per_atom": -0.14, "structure_is_from": "OQMD"}, {"formula": "PdAu3", "space_group": "P4/mmm", "share_of_atoms": 0.5, "formation_energy_eV_per_atom": -0.094, "structure_is_by_analogy": true}], "energy_above_that_mixture_meV_per_atom": 47}, "notes_on_the_results": {"notes": ["Another structure of this formula, one from Alexandria in space group P4/mmm, lies 33 meV per atom below the crystal. That structure has a formation energy of −0.103 eV per atom and 15.4 Å³ per atom, and is listed with 4 atoms in its primitive cell. On its own mesh of k-points, that structure's gap is zero in r²SCAN.", "The relaxed crystal is itself among the listed phases, one built by analogy with a form of PdAgAu₂.", "No lower state came from starting with parallel spins."]}, "run_times": {"relaxation_and_ground_state": ["The learned potential PET-MAD, first guess at the structure, which DFT may not use (4 atoms): 10 s on 4 vCPUs (AMD EPYC).", "r²SCAN single point, 4 runs (4 atoms): from 4 s (8×8×8 k-mesh, light settings) to 6 s (5×5×5 k-mesh, spin-polarised) on 4 vCPUs, summing to 20 s.", "r²SCAN relaxation, 2 runs (4 atoms): 8 s (9×9×9 k-mesh, 5 steps) and 14 s (15×15×15 k-mesh, 4 steps) on 4 vCPUs (Intel Xeon).", "r²SCAN single point with band energies (4 atoms, 9×9×9 k-mesh, bands at 132 k-points): 7 s on 4 vCPUs (AMD EPYC).", "r²SCAN single point with density of states (4 atoms, 13×13×13 k-mesh): 7 s on 4 vCPUs (AMD EPYC).", "r²SCAN+SOC single point with density of states (4 atoms, 13×13×13 k-mesh): 11 s on 16 vCPUs (Intel Xeon).", "Together these used 7.3 vCPU-minutes."]}}